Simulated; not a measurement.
{"formula": "HgIn4Te3", "space_group": "P2/c", "property": "electric field gradients and quadrupole couplings", "method": {"name": "r²SCAN+rVV10", "program": "dft", "known_error": "In our tests on 74 crystals, 83 quadrupole couplings of various elements lay typically 10% from the measured ones, and within 25% four times in five, though small ones can be far off."}, "notes": ["Spin–orbit coupling is left out, which can move the gradients at and beside Hg, In and Te. In our tests it moved some heavy elements' by next to nothing, and Bi's in Bi₂Se₃ by over half."], "caution": "Some of these results are doubtful; see the notes after them.", "structure": {"cell": {"a": 7.596, "b": 8.728, "c": 7.469, "beta": 109.14}, "sites": [["Hg", "2e", 0, 0.1294, 0.25], ["In", "4g", 0.2427, 0.1171, 0.9996], ["In", "4g", 0.2439, 0.3726, 0.4943], ["Te", "2e", 0, 0.6278, 0.25], ["Te", "2f", 0.5, 0.374, 0.25], ["Te", "2f", 0.5, 0.8676, 0.25]], "relaxed_in": "r²SCAN+rVV10", "starting_structure": "a calculated one from the Alexandria database"}, "values": {"sites": null}, "ground_state": {"method": "r²SCAN+rVV10", "program": "dft", "energy_above_hull_meV_per_atom": 42, "magnetic_order": "none"}, "notes_on_the_results": {"notes": ["The gradients are for atoms at rest. Vzz is the tensor's principal value of largest size, in 10²¹ V/m², and η its asymmetry. C_Q is the size of eQVzz/h, for ²⁰¹Hg, which has spin 3/2 and Q = +387 mb (Stone, IAEA, INDC(NDS)-0833, 2021). A site's number counts its element's sites in the structure's order. None is given as a value, since a gradient at Hg didn't settle.", "The gradient at Hg didn't settle, since its Vzz of about −1.39 changes by 0.40 on a coarser mesh of k-points.", "Vzz at other sites: In1 +2.16, In2 +2.50, Te1 −3.98, Te2 −3.87 (with η = 0.83, so of unsure sign), Te3 −3.28 (with η = 0.93, so of unsure sign).", "At another element's site that isn't called unsure, a coarser mesh of k-points may change the gradient by up to a quarter, or by 0.04 × 10²¹ V/m² where it is small."]}, "run_times": {"this_property": ["r²SCAN+rVV10 single point with electric field gradients, 2 runs (16 atoms, 800 eV cutoff): 64 s (192 k-points) and 77 s (432 k-points) on 16 vCPUs (AMD EPYC)."]}}